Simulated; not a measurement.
{"formula": "SrRuSi", "space_group": "P4/nmm", "property": "orbital make-up of the electronic states", "method": {"name": "r²SCAN, with Löwdin's projections of the states", "program": "our DFT code", "known_error": "In our tests on 61 crystals, our DFT code and VASP agreed within 0.05 eV on a centre and 1 point on a share nine times in ten, but another choice of orbitals often changes a share by 10 to 60% of itself, and typically moves a centre by 0.1 eV, or by 0.3 for an early metal's d and 0.7 for a metal's p."}, "notes": ["Our DFT code projects the states on free atoms' orbitals, made orthogonal by Löwdin's method, and our own script averages over energy, so counts and shares are approximate.", "A shell's centre is the mean energy of the middle 80% of its filled states, over all its element's atoms, and its marks are the means around their 10% and 90% points. Its count includes its share of the bonds, so a formally empty shell has one too.", "Energies are from the Fermi level, and states are counted down to −12 eV, or −17 for Si 3p. A shell may have gaps between its marks, so its centre is a mean and needn't be a level. Weight in a distant band can pull a mark far out, and the centre too.", "Densities of states are of both spins, and are converged to about 5%, except beside narrow peaks and in dips. Those at the Fermi level are averaged over about 0.1 eV, so beside a steep edge they take in its tail.", "The rest of the states lies in shells that aren't named, such as most elements' outer s, or in no orbital, as between the atoms. Most metals' empty p shells aren't projected on, so their neighbours' counts and shares take in part of that weight.", "The empty d shell of Sr is projected on for the shares, and not for the counts.", "The d shell of Sr is wide enough to take in part of the neighbours' states, so its weight at the Fermi level can be too high."], "values": {"filled_shells": {"Ru 4d": {"electrons_per_atom": 7.7, "centre_eV": -2.49, "lower_mark_eV": -4.9, "upper_mark_eV": -0.8}, "Si 3p": {"electrons_per_atom": 3.0, "centre_eV": -3.1, "lower_mark_eV": -4.7, "upper_mark_eV": -0.8}}, "states_at_the_fermi_level_per_eV_per_atom": 0.28, "mean_states_per_eV_per_atom_in_ranges_from_the_fermi_level": {"−1.5 to 0 eV": 0.76, "−0.3 to 0 eV": 0.26, "0 to 0.3 eV": 0.53, "0 to 1.5 eV": 0.54}, "shares_at_the_fermi_level_percent": {"Ru 4d": 37, "Sr 4d": 27, "Si 3p": 26, "the rest": 10}, "states_at_the_fermi_level_per_eV_per_atom_of_its_element": {"Sr 4d": 0.22, "Ru 4d": 0.31, "Si 3p": 0.22}}, "structure": {"origin_choice": 2, "cell": {"a": 4.251, "c": 8.473}, "sites": [["Sr", "2c", 0.25, 0.25, 0.29], ["Ru", "2a", 0.75, 0.25, 0], ["Si", "2c", 0.25, 0.25, 0.8775]], "relaxed_in": "r²SCAN", "starting_structure": "a calculated one, made by putting other elements into a structure from the Materials Project or the Crystallography Open Database and relaxing it with the learned potential PET-OMat"}, "ground_state": {"method": "r²SCAN", "program": "our DFT code", "energy_above_hull_meV_per_atom": 0, "magnetic_order": "none"}, "notes_on_the_results": {"notes": ["Within 1.5 eV of the Fermi level the density of states, per eV and atom and averaged over about 0.1 eV, is highest (1.57) at −0.85 eV. It stays above half of that from −1.08 to −0.58 eV. Within 1.5 eV of the Fermi level it is lowest (0.23) at −0.05 eV."]}, "run_times": {"this_property": ["Our DFT code, r²SCAN single point with density of states, 2 runs (6 atoms, 320 k-points, 2,048-point k-mesh for the density of states): 21 to 33 s each on 4 vCPUs (AMD EPYC).", "Of these, the runs added for the analysis of the shells (methods run: r²SCAN) used 2.2 vCPU-minutes.", "Of these, the runs added for the analysis of the Fermi level (methods run: r²SCAN) used 84 vCPU-seconds.", "A calculation may also rest on runs that weren't added for it."]}}